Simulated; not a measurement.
{"material": "amorphous Zn₇₃W₁₄Ga₁₃ oxide", "family": "amorphous oxide semiconductors", "design": {"base": "Zn", "second": "Ga", "second_percent": 13, "third": "W", "third_percent": 14, "fourth": null, "fourth_percent": 0}, "nominal_atomic_percent": {"Ga": 5.54, "O": 57.36, "W": 5.97, "Zn": 31.13}, "method": "One cell of this glass, which learned potentials quenched from the melt and DFT then relaxed. One cell's values scatter about the glass's. Springs kept the hot anions from pairing. So fast a quench leaves more disorder than a real glass has, and the composition may really crystallise or unmix. VASP then calculated the cells in r²SCAN+rVV10 at one k-point, without spin. A cell counts as relaxed if no force is over 0.15 eV/Å. A learned potential proposes how the ions follow a strain or a field, and directions in which it slides are pinned. That can leave one cell's modulus a fifth too high. The moduli are Voigt's averages, an upper bound. Neighbours are counted within 1.32 times the cation's usual distance to its three nearest anions, and their means are over the cations. The mean bond length averages each kind of bond's median. The formation energy is from the elements' crystals and molecules, whose runs had their own cutoff and k-meshes, with no correction. The electrons' responses are plain r²SCAN's. ε∞ is from our DFT code, by perturbation theory on a 3×3×3 mesh, with the cells as VASP had relaxed them. The ions' part of κ is VASP's, with Born charges from a finite field at one k-point. The spectrum is VASP's, of independent electrons on a 3×3×3 mesh, with the empty bands raised by HSE06's shift. Tauc's line is fitted where α is 30,000 to 200,000 per cm, and no gap is given where it ends well below the cells' lowest transitions. The index is at 633 nm, from our DFT code's ε∞, with that spectrum's dispersion.", "check_against_measurements": {"summary": "Against measurements on dense films and bulk glasses of oxides and oxynitrides, this method's mean error, and its root-mean-square error in a change, were: density 1% low and 5% (45 cases); Young's modulus 18% low and 21% (29 cases); index 1% high and 3% (34 cases); dielectric constant κ 3% low and 37% (76 cases); Tauc gap 13% low and 23% (31 cases, and 1 with no value). Over amorphous materials of all sorts, they were 1% high and 2% for 50 bond lengths, and 1% high and 13% for 53 coordination numbers. No formation energy or thermal conductivity was compared. Those cases had ε∞ from VASP's finite field at one k-point, so the index and κ with our DFT code's ε∞ haven't been compared with measurements.", "properties": {"density": {"bar": "met", "least_change_taken_as_resolved": "12%"}, "Young's modulus": {"bar": "missed, with an error in a change of 21% (23% among films), against a bar of 11% and 64% for predicting no change", "least_change_taken_as_resolved": "26%"}, "refractive index": {"bar": "missed, with an error in a change of 4.1% among films, against a bar of 3.5% and 19% for predicting no change", "least_change_taken_as_resolved": "7%"}, "dielectric constant κ": {"bar": "missed, with an error in a change of 37% (45% among films), against a bar of 15% and 90% for predicting no change", "least_change_taken_as_resolved": "57%"}, "mean bond length": {"bar": "missed, with an error in a change of 2.7% among films, against a bar of 2% and 22% for predicting no change", "least_change_taken_as_resolved": "4%"}, "mean coordination number": {"bar": "missed, with an error in a change of 13% (15% among films), against a bar of 10% and 69% for predicting no change", "least_change_taken_as_resolved": "17%"}}}, "atoms_in_the_cell": {"Ga": 6, "O": 59, "W": 6, "Zn": 32}, "density_g_per_cm3": 5.979, "youngs_modulus_gpa": 89.823, "mean_coordination": 4.455, "mean_bond_length_angstrom": 1.954, "formation_energy_ev_per_atom": -1.798, "static_dielectric_constant": 13.091, "refractive_index": 2.055, "bulk_modulus_gpa": 90.624, "shear_modulus_gpa": 33.646, "electronic_dielectric_constant": 4.033, "hse06_gap_between_levels_at_gamma_ev": 3.121, "failures": [], "structure_from_the_learned_potential": {"cubic_cell_side_angstrom": 10.855, "positions_angstrom": {"Ga": [[6.254, 3.237, 4.867], [1.003, 1.076, 0.274], [5.536, 0.225, 5.344], [10.672, 9.137, 10.163], [7.242, 1.79, 7.422], [1.613, 9.096, 1.868]], "O": [[10.612, 6.857, 7.383], [5.444, 0.948, 10.229], [3.689, 6.601, 9.485], [1.735, 2.284, 4.442], [7.408, 1.579, 1.425], [2.924, 4.684, 0.212], [5.257, 9.233, 0.074], [0.863, 10.094, 0.499], [3.4, 10.361, 1.534], [2.619, 7.559, 1.381], [9.724, 0.434, 2.823], [2.743, 1.312, 10.492], [7.552, 6.091, 6.677], [0.206, 5.007, 10.288], [4.577, 3.505, 5.57], [9.234, 3.08, 3.559], [8.72, 6.797, 9.65], [8.416, 0.455, 7.486], [6.951, 8.717, 8.356], [6.161, 5.503, 9.194], [9.843, 5.855, 4.79], [9.542, 4.531, 8.361], [0.101, 2.024, 7.941], [2.46, 1.4, 6.931], [9.542, 8.978, 5.909], [0.068, 7.863, 1.829], [10.169, 1.606, 10.548], [0.156, 3.725, 5.916], [6.449, 9.52, 5.513], [8.75, 6.122, 2.451], [1.361, 1.982, 1.806], [3.453, 9.96, 9.128], [5.561, 1.21, 6.918], [1.393, 9.932, 3.52], [4.039, 3.861, 8.51], [3.951, 2.309, 2.539], [9.001, 9.893, 10.475], [7.43, 2.876, 8.84], [2.336, 5.665, 6.758], [0.294, 10.053, 8.577], [10.699, 0.755, 5.539], [5.354, 6.037, 0.797], [6.46, 1.455, 4.231], [0.539, 5.18, 2.254], [6.47, 3.97, 3.176], [0.53, 7.47, 9.905], [8.182, 4.179, 0.363], [4.756, 6.951, 6.644], [1.046, 7.078, 4.188], [6.419, 6.939, 3.612], [3.955, 10.833, 4.452], [3.724, 5.261, 3.74], [6.557, 9.541, 2.649], [2.155, 8.895, 6.773], [5.198, 3.519, 0.118], [7.518, 7.752, 0.853], [7.6, 3.245, 6.133], [3.929, 8.212, 3.932], [9.023, 8.462, 3.453]], "W": [[4.472, 4.848, 9.922], [4.135, 10.714, 10.587], [10.202, 6.105, 9.036], [0.781, 2.045, 6.293], [7.495, 8.018, 2.636], [10.515, 6.509, 2.973]], "Zn": [[5.435, 7.927, 5.169], [10.263, 9.969, 4.214], [8.285, 4.165, 2.271], [6.921, 2.607, 10.645], [2.768, 6.817, 3.251], [5.782, 2.174, 2.235], [9.699, 3.476, 10.157], [2.133, 10.553, 7.891], [7.842, 9.582, 6.898], [8.176, 1.354, 3.403], [3.221, 3.421, 4.002], [0.748, 5.776, 5.831], [9.174, 4.061, 5.261], [3.043, 7.241, 7.664], [7.566, 4.585, 7.871], [4.276, 7.585, 0.274], [4.639, 9.685, 2.886], [0.05, 2.212, 3.165], [5.298, 5.432, 2.605], [7.269, 9.003, 10.151], [2.593, 0.867, 3.2], [4.094, 2.45, 7.208], [3.012, 2.918, 0.952], [8.976, 0.42, 0.982], [1.574, 6.122, 0.365], [9.778, 0.654, 8.773], [8.895, 7.151, 5.956], [7.265, 5.877, 0.019], [2.639, 9.295, 4.96], [3.962, 5.378, 5.811], [0.215, 8.805, 7.02], [6.28, 7.051, 7.841]]}}, "structure_relaxed_by_dft": {"cubic_cell_side_angstrom": 10.817, "positions_angstrom": {"Ga": [[6.219, 3.24, 4.853], [1.001, 1.089, 0.248], [5.51, 0.218, 5.357], [10.638, 9.083, 10.141], [7.227, 1.78, 7.409], [1.614, 9.078, 1.855]], "O": [[10.588, 6.859, 7.332], [5.465, 0.966, 10.175], [3.689, 6.572, 9.452], [1.711, 2.278, 4.444], [7.378, 1.556, 1.44], [2.938, 4.683, 0.264], [5.265, 9.223, 0.092], [0.888, 10.07, 0.474], [3.413, 10.345, 1.522], [2.601, 7.531, 1.367], [9.691, 0.417, 2.822], [2.758, 1.322, 10.443], [7.488, 6.078, 6.591], [0.232, 4.926, 10.171], [4.545, 3.492, 5.574], [9.186, 3.063, 3.567], [8.688, 6.77, 9.576], [8.401, 0.442, 7.437], [6.888, 8.697, 8.332], [6.162, 5.457, 9.144], [9.805, 5.844, 4.746], [9.503, 4.535, 8.237], [0.085, 2.042, 7.937], [2.442, 1.388, 6.923], [9.499, 8.967, 5.893], [0.042, 7.887, 1.792], [10.115, 1.591, 10.511], [0.145, 3.721, 5.892], [6.434, 9.475, 5.482], [8.707, 6.099, 2.413], [1.341, 1.981, 1.798], [3.461, 9.906, 9.097], [5.532, 1.191, 6.948], [1.399, 9.911, 3.513], [4.033, 3.823, 8.531], [3.925, 2.289, 2.557], [8.965, 9.86, 10.427], [7.513, 2.841, 8.844], [2.31, 5.623, 6.75], [0.302, 10.014, 8.556], [10.649, 0.739, 5.534], [5.348, 6.043, 0.766], [6.426, 1.449, 4.241], [0.526, 5.201, 2.196], [6.443, 3.961, 3.159], [0.535, 7.409, 9.882], [8.169, 4.161, 0.35], [4.714, 6.934, 6.626], [1.034, 7.078, 4.159], [6.384, 6.904, 3.58], [3.932, 10.794, 4.457], [3.705, 5.242, 3.721], [6.579, 9.522, 2.651], [2.149, 8.855, 6.754], [5.209, 3.521, 0.189], [7.508, 7.73, 0.842], [7.553, 3.247, 6.14], [3.93, 8.19, 3.903], [9.026, 8.372, 3.478]], "W": [[4.475, 4.84, 9.927], [4.141, 10.703, 10.543], [10.185, 6.071, 8.967], [0.766, 2.041, 6.281], [7.487, 7.977, 2.628], [10.46, 6.529, 2.947]], "Zn": [[5.427, 7.873, 5.145], [10.228, 9.93, 4.214], [8.267, 4.131, 2.249], [6.898, 2.573, 10.615], [2.761, 6.8, 3.233], [5.754, 2.179, 2.234], [9.625, 3.429, 10.03], [2.137, 10.51, 7.876], [7.809, 9.532, 6.883], [8.138, 1.328, 3.415], [3.186, 3.416, 4.004], [0.738, 5.75, 5.792], [9.122, 4.069, 5.26], [3.009, 7.212, 7.654], [7.523, 4.576, 7.83], [4.248, 7.59, 0.267], [4.654, 9.673, 2.88], [0.041, 2.214, 3.165], [5.272, 5.411, 2.566], [7.223, 8.99, 10.126], [2.564, 0.857, 3.206], [4.064, 2.438, 7.215], [2.995, 2.911, 0.977], [8.947, 0.41, 0.988], [1.533, 6.049, 0.39], [9.732, 0.633, 8.75], [8.854, 7.139, 5.905], [7.282, 5.864, 0.01], [2.647, 9.254, 4.954], [3.944, 5.356, 5.808], [0.213, 8.795, 6.988], [6.247, 7.023, 7.81]]}}, "run_times": ["r²SCAN response to a field in our DFT code, 4 runs (103 atoms): 31 to 43 s each on one H100."]}